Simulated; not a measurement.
{"formula": "AgFe(SeO3)2", "space_group": "Pna2_1", "property": "surface energy and band edges", "of": {"face": "(2 0 1)", "terminations": ["half a plane of O, with 2 O at 0.09 Å and Fe2Se2 at 0.92 Å beneath it as cut", "half a plane of O, with O at 0.57 Å beneath it as cut"]}, "method": {"name": "r²SCAN+U (U = 2.5 eV on Fe) on a slab", "program": "dft"}, "notes": ["The cut leaves half of one plane on each side, and a face that ends in a whole plane can have very different values.", "The cut breaks 5.5 Ag–O (2.43 to 2.67 Å), 5.5 Fe–O (1.99 to 2.04 Å) and 1.8 Ag–Se (2.86 Å) bonds per nm², for the two new faces together.", "The slab's two sides differ, so its energy and stress are their means, and any pair of numbers is in the order of the terminations.", "With a U, the d or f electrons at a face may have several states, and no other was sought.", "The slab is bare and stoichiometric. A learned potential (PET-OMat) chose its cut.", "The remaining notes are on the crystal's structure and ground state.", "In our tests on oxides, the gap in r²SCAN with a U missed measured ones by 0.5 eV on average, and was about as often too wide as too narrow.", "r²SCAN+U can choose the wrong magnetic order, or give one to a crystal that really has none."], "caution": "Some of these results are doubtful; see the notes after them.", "values": {"mean_surface_energy_J_per_m2": null, "ionisation_energy_eV": null, "electron_affinity_eV": null}, "structure": {"cell": {"a": 13.939, "b": 5.279, "c": 7.684}, "sites": [["Ag", "4a", 0.1202, 0.1247, 0], ["Fe", "4a", 0.1263, 0.7949, 0.4857], ["Se", "4a", 0.0276, 0.3071, 0.6689], ["Se", "4a", 0.2218, 0.2763, 0.3058], ["O", "4a", 0.0109, 0.5821, 0.5554], ["O", "4a", 0.037, 0.0953, 0.5004], ["O", "4a", 0.0869, 0.7585, 0.2314], ["O", "4a", 0.164, 0.8396, 0.7403], ["O", "4a", 0.2145, 0.4895, 0.4752], ["O", "4a", 0.2396, 1.0012, 0.4145]], "relaxed_in": "r²SCAN+U (U = 2.5 eV on Fe)", "starting_structure": "a measured one from the Crystallography Open Database", "slab": {"atoms": 160, "thickness_A": 20.6, "surface_cell": {"a": 5.28, "b": 20.75, "gamma": 90.0}}}, "ground_state": {"method": "r²SCAN+U", "program": "dft", "energy_above_hull_meV_per_atom": 0, "magnetic_order": "antiferromagnetic"}, "notes_on_the_results": {"notes": ["Those differ slightly, which adds to the error of any difference between the runs, and can by itself fail a check.", "As cut, the slab has an electric field inside, from a polar cut or from charge that passes between its sides, and it wasn't relaxed. Another termination of this face needn't have one. Such a field tilts a slab's levels, and makes its energy depend on its thickness. So its figures are unreliable, and none is given as a value."], "on_the_method": {"known_error": "None applies, since it gives no value."}}, "run_times": {"this_property": ["The learned potential PET-OMat, first guess at the structure, which DFT may not use (40 atoms): 8 s on 4 vCPUs (Intel Xeon).", "The learned potential PET-OMat, screening and relaxations of candidate slabs, 8 runs: from 8 s (at most 96 atoms) to 20 min (at most 194 atoms, 10 faces) on 16 vCPUs, summing to 44 min.", "r²SCAN+U single point, 21 runs (spin-polarised): from 22 s (40 atoms, 6 k-points, cell with vacuum) to 10 min (120 atoms, 8 k-points, cell with vacuum) on 16 vCPUs (AMD EPYC), summing to 59 min.", "r²SCAN+U single point, 2 runs (spin-polarised, cell with vacuum): 18 min (160 atoms, 33 k-points) and 23 min (120 atoms, 44 k-points) on 32 vCPUs.", "r²SCAN+U relaxation in a fixed cell, 6 runs (spin-polarised, cell with vacuum): from 1.8 min (40 atoms, 12 k-points, 8 steps) to 6.0 min (80 atoms, 15 k-points, 8 steps) on 16 vCPUs (AMD EPYC), summing to 25 min.", "r²SCAN+U single point with band energies, 3 runs (spin-polarised): from 23 s (40 atoms, 18 k-points, bands at 1 k-point) to 7.4 min (80 atoms, 24 k-points, bands at 29 k-points, cell with vacuum) on 16 vCPUs (AMD EPYC), summing to 13 min.", "HSE06 single point with band energies (40 atoms, 18 k-points, bands at 4 k-points, spin-polarised): 2.1 min on 32 vCPUs (AMD EPYC).", "HSE06 single point, 2 runs (40 atoms, spin-polarised, cell with vacuum): 2.7 min (6 k-points) and 6.7 min (12 k-points) on 16 vCPUs (AMD EPYC).", "r²SCAN+U single point, with its SCF unconverged, 3 runs (160 atoms, spin-polarised, cell with vacuum): from 79 min (4 k-points) to 10 h (33 k-points) on 32 vCPUs, summing to 15 h.", "r²SCAN+U single point (160 atoms, 4 k-points, spin-polarised, cell with vacuum): 2.9 h on 32 vCPUs (Intel Xeon).", "r²SCAN+U single point, out of memory (160 atoms, 33 k-points, spin-polarised, cell with vacuum): 62 s on 32 vCPUs (Intel Xeon).", "Together these used 639 vCPU-hours.", "These runs were for 9 cuts of its faces together."]}}